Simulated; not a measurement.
{"formula": "KPuO4", "space_group": "C2/c", "property": "relaxed structure and formation energy", "method": {"name": "r²SCAN+U (U = 1 eV on Pu)", "program": "dft", "known_error": "On 18 oxides and halides of Np and Pu in our tests, each left out of the fit of its elements' energies, it missed measured formation enthalpies by 0.04 eV per atom on average, but, partly against estimated enthalpies, it put some halides 0.05 to 0.27 too low."}, "notes": ["A learned potential took the relaxation's first steps, and DFT finished it. No distortion of lower symmetry was looked for, except any that an order of spins or orbitals brings, so the crystal may be unstable against one.", "The values with spin–orbit coupling rest on a further run, with no atom moved and the spins started along c. All the others leave it out.", "The hull is built from a list of measured and predicted phases of these elements, in the same method. Most of those were relaxed by a learned potential and then loosely by DFT, which in a few left the potential's cell as it was.", "The energies of the metals with a U, and of O₂, F₂ and Cl₂, each have a shift that is fitted to measured formation enthalpies.", "The density takes Pu's mass number as 244.", "A label such as O1 counts that element's sites, in the structure's order.", "The formation energy is relative to bcc K, Pu's fitted energy and O₂'s fitted energy.", "Our list of phases has no other structure of this formula, so none was compared.", "The moments on plutonium are the spins alone, without the orbital moment, which opposes the spin and is usually as large or larger. The real moments on plutonium, and their order, may be quite different, or they may vanish.", "Plutonium has no stable isotope, so this crystal is radioactive.", "The formation energy isn't corrected for spin–orbit coupling.", "In our tests on NpO₂ and PuO₂, the gap in r²SCAN+U was 0.9 to 1.4 eV too narrow (against the measured gaps in McCleskey et al., J. Appl. Phys. 113, 013515, 2013).", "With spin–orbit coupling a gap in r²SCAN+U is usually too narrow, so it needn't be nearer the real one than the gap without.", "r²SCAN+U can choose the wrong magnetic order, or give one to a crystal that really has none."], "caution": "Some of these results are doubtful; see the notes after them.", "values": {"formation_energy_eV_per_atom": -2.328, "energy_above_hull_meV_per_atom": 54, "band_gap_eV": 1.96, "gap_is_direct": false, "least_direct_gap_eV": 2.03, "density_g_per_cm3": 6.02, "volume_Å3_per_atom": 15.96, "magnetic_order": "antiferromagnetic", "kind_of_order_is_decided_in_this_method": true, "net_moment_μB_per_formula_unit": 0.0, "band_gap_with_spin_orbit_eV": 1.37, "dimensions_of_bonding": 3, "is_polar": false, "nearest_neighbours_Å": {"Pu–O": 1.79, "K–O": 2.68}, "neighbours": {"K": "10 O (8 at 2.68 to 3.07 and 2 at 3.51 Å) [4 more O at 3.99 to 4.02 Å]", "Pu": "6 O (2 at 1.79, 2 at 1.96 and 2 at 2.33 Å) [PuO₆ octahedron, uneven bonds]", "O1": "1 Pu at 1.79 Å and 3 K (1 at 2.68, 1 at 2.83 and 1 at 3.51 Å)", "O2": "2 Pu at 1.96 and 2.33 Å (139° apart) and 2 K at 2.85 and 3.07 Å"}, "shortest_distances_of_other_pairs_Å": {"K–K": 3.71, "K–Pu": 3.8}, "lowest_mixture_of_other_formulas": [{"formula": "K2Pu2O7", "space_group": "P-1", "share_of_atoms": 0.917, "formation_energy_eV_per_atom": -2.598, "structure_is_by_analogy": true}, {"formula": "O2", "share_of_atoms": 0.083}], "energy_above_that_mixture_meV_per_atom": 54}, "structure": {"cell": {"a": 12.386, "b": 5.398, "c": 5.968, "beta": 106.25}, "sites": [["K", "4e", 0, 0.2037, 0.25], ["Pu", "4c", 0.25, 0.25, 0], ["O", "8f", 0.1121, 0.385, 0.9296], ["O", "8f", 0.1926, -0.0149, 0.1595]], "relaxed_in": "r²SCAN+U (U = 1 eV on Pu)", "before_relaxation": {"source": "a calculated one from the Alexandria database", "space_group": "C2/c", "cell": {"a": 12.746, "b": 5.58, "c": 6.035, "beta": 104.54}, "sites": [["K", "4e", 0, 0.2261, 0.25], ["Pu", "4c", 0.25, 0.25, 0], ["O", "8f", 0.1118, 0.3723, 0.924], ["O", "8f", 0.1999, 0.0109, 0.1931]]}}, "notes_on_the_results": {"notes": ["Through its 6 O, Pu shares corners with 4 Pu (Pu–O–Pu 139°). That count leaves out K.", "Occupations of the f shells' natural orbitals, out of 1 for each spin, with U = 1 eV on Pu: Pu, majority 0.99, 0.65, 0.53, 0.31, 0.26, 0.24, 0.17 and minority 0.59, 0.38, 0.26, 0.23, 0.19, 0.17, 0.00. These 5f orbitals are found without spin–orbit coupling, which would mix them, so the real states are combinations of them.", "The electrons with a U may settle in several states, and this is the lowest that a search found in this cell.", "The band gap is indirect, from a point near k = (0.21, 0.33, 0.28) to the zone-boundary point k = (0.5, 0.5, −0.5). The least direct gap lies at a point near k = (0.07, 0.44, 0.43). Here k is in the reciprocal axes of the conventional cell."]}, "run_times": {"relaxation_and_ground_state": ["The learned potential PET-OMat, first guess at the structure, which DFT may not use (12 atoms): 11 s on 4 vCPUs (AMD EPYC).", "r²SCAN+U single point, 15 runs: from 13 s (12 atoms, 36 k-points, light settings) to 66 s (24 atoms, 25 k-points, spin-polarised, light settings) on 4 vCPUs, summing to 9.4 min.", "r²SCAN+U single point, 6 runs (spin-polarised): from 18 s (24 atoms, 24 k-points, light settings) to 1.9 min (12 atoms, 243 k-points) on 16 vCPUs (Intel Xeon), summing to 4.8 min.", "r²SCAN+U search for the lowest filling of the orbitals, 2 runs (12 atoms, 15 k-points, spin-polarised, light settings): 13 to 47 s each on 4 vCPUs (Intel Xeon).", "r²SCAN+U relaxation (12 atoms, 48 k-points, spin-polarised, 11 steps): 59 s on 16 vCPUs (AMD EPYC).", "r²SCAN+U single point with band energies, 3 runs (12 atoms, 243 k-points, spin-polarised): from 46 s (bands at 74 k-points) to 93 s (bands at 188 k-points) on 16 vCPUs, summing to 3.1 min.", "r²SCAN+U single point with band energies (12 atoms, 36 k-points, bands at 21 k-points, spin-polarised): 1.9 min on 4 vCPUs (Intel Xeon).", "r²SCAN+U+SOC single point with band energies, 2 runs (12 atoms, 36 k-points): 35 s (bands at 21 k-points) and 3.2 min (with a search for the band edges over many further k-points) on 16 vCPUs (AMD EPYC).", "Together these used 4.2 vCPU-hours."]}}